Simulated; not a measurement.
{"formula": "Sc12Cr5C15", "space_group": "P-62m", "property": "relaxed structure and formation energy", "method": {"name": "r²SCAN", "program": "dft", "known_error": "On magnetic metals in our tests, it missed measured formation enthalpies by 0.08 eV per atom and volumes by 2% on average. Its competing phases and elements may have used any of our builds. Put on one zero, their energies agreed within 0.13 meV per atom in nine of ten, but about one magnetic run in fifty ended in another state."}, "notes": ["A learned potential took the relaxation's first steps, and DFT finished it. No distortion of lower symmetry was looked for, except any that an order of spins or orbitals brings, so the crystal may be unstable against one.", "The hull is built from a list of measured and predicted phases of these elements, in the same method. Most of those were relaxed by a learned potential and then loosely by DFT, which in a few left the potential's cell as it was.", "In our tests the cohesive energies of 22 transition metals missed by 0.4 eV per atom on average, and a compound carries its elements' errors in proportion.", "The states at the Fermi level are averaged over about 0.1 eV.", "A label such as Sc1 counts that element's sites, in the structure's order.", "The formation energy is relative to hcp Sc (ferromagnetic in r²SCAN, unlike the real metal; the moments lower that metal by about 40 meV per Sc atom), antiferromagnetic bcc Cr and graphite.", "Our list of phases has no other structure of this formula, so none was compared.", "r²SCAN puts the magnetic metals Cr, Fe and Co too low in energy beside many of their compounds, so one that has been made can seem unstable, most of all where that element is among its competing phases. In our tests, the formation energies of CoSb, Co₂P, Zr₂Co, HfCo₂, FeGe, FeSi and Cr₃Si lay about 0.1 to 0.2 eV per atom above measured ones, but those of Pt's alloys with Cr or Fe (CrPt₃, FePt, FePt₃ and Fe₃Pt) lay about as far below.", "r²SCAN can give a metal moments that are too large, or that the real one lacks, and can choose the wrong order."], "caution": "Some of these results are doubtful; see the notes after them.", "values": {"formation_energy_eV_per_atom": -0.431, "energy_above_hull_meV_per_atom": 102, "cohesive_energy_eV_per_atom": 6.06, "band_gap_eV": 0.0, "states_at_fermi_level_per_eV_per_atom": 0.26, "unenhanced_sommerfeld_coefficient_mJ_per_K2_per_mol_of_atoms": 0.6, "density_g_per_cm3": 3.94, "volume_Å3_per_atom": 12.89, "magnetic_order": "ferromagnetic", "kind_of_order_is_decided_in_this_method": true, "net_moment_μB_per_formula_unit": 1.63, "dimensions_of_bonding": 3, "is_polar": false, "nearest_neighbours_Å": {"C–C": 1.33, "Cr–C": 1.79, "Sc–C": 2.19}, "neighbours": {"Sc1": "4 C (2 at 2.31 and 2 at 2.35 Å), 4 Cr at 3.02 Å and 5 Sc (4 at 3.22 and 1 at 3.55 Å)", "Sc2": "8 C (2 at 2.36, 4 at 2.57 and 2 at 2.63 Å), 2 Cr at 2.98 Å and 9 Sc (8 at 3.51 and 1 at 3.55 Å)", "Sc3": "6 C (5 at 2.19 to 2.39 and 1 at 2.76 Å), 3 Cr (1 at 2.92 and 2 at 3.02 Å) and 9 Sc at 3.22 to 3.51 Å", "Cr1": "3 C at 1.79 Å and 9 Sc (3 at 2.98 and 6 at 3.02 Å)", "Cr2": "3 C (1 at 1.85 and 2 at 1.91 Å), 2 Cr at 2.57 Å and 6 Sc (2 at 2.92 and 4 at 3.02 Å)", "C1": "2 Cr at 1.91 Å (84° apart) and 4 Sc (2 at 2.19 and 2 at 2.35 Å)", "C2": "1 C at 1.33 Å and 6 Sc (2 at 2.36, 2 at 2.39 and 2 at 2.76 Å)", "C3": "1 C at 1.33 Å, 1 Cr at 1.85 Å (C–C–Cr 180°) and 4 Sc (2 at 2.35 and 2 at 2.57 Å)", "C4": "1 Cr at 1.79 Å and 5 Sc at 2.31 to 2.63 Å"}, "lowest_mixture_of_other_formulas": [{"formula": "Sc3CrC4", "space_group": "Immm", "share_of_atoms": 0.857, "formation_energy_eV_per_atom": -0.552, "structure_is_from": "Alexandria"}, {"formula": "Sc4C3", "space_group": "I-43d", "share_of_atoms": 0.094, "formation_energy_eV_per_atom": -0.641, "structure_is_from": "the Materials Project"}, {"formula": "Cr", "share_of_atoms": 0.049}], "energy_above_that_mixture_meV_per_atom": 102}, "structure": {"cell": {"a": 10.076, "c": 4.693}, "sites": [["Sc", "3f", 0.213, 0, 0], ["Sc", "3f", 0.5654, 0, 0], ["Sc", "6k", 0.1851, 0.4541, 0.5], ["Cr", "2c", "1/3", "2/3", 0], ["Cr", "3g", 0.8527, 0, 0.5], ["C", "3g", 0.2141, 0, 0.5], ["C", "3g", 0.5368, 0, 0.5], ["C", "3g", 0.6691, 0, 0.5], ["C", "6j", 0.1918, 0.4676, 0]], "relaxed_in": "r²SCAN", "before_relaxation": {"source": "a guess, made by putting other elements into a known structure and scaling its cell", "space_group": "P-62m", "cell": {"a": 10.017, "c": 4.774}, "sites": [["Sc", "3f", 0.2067, 0, 0], ["Sc", "3f", 0.5687, 0, 0], ["Sc", "6k", 0.1855, 0.4546, 0.5], ["Cr", "2c", "1/3", "2/3", 0], ["Cr", "3g", 0.8469, 0, 0.5], ["C", "3g", 0.2055, 0, 0.5], ["C", "3g", 0.5415, 0, 0.5], ["C", "3g", 0.6733, 0, 0.5], ["C", "6j", 0.1913, 0.473, 0]]}}, "notes_on_the_results": {"notes": ["Through its 4 C, Sc1 shares edges with 5 Sc, and corners with 4 Sc (Sc–C–Sc 100 to 179°) and 6 Cr. Through its 8 C, Sc2 shares faces with 4 Sc, edges with 7 Sc and 2 Cr, and corners with 6 Sc and 2 Cr. Through its 6 C, Sc3 shares faces with 2 Sc, edges with 6 Sc and 1 Cr, and corners with 6 Sc (Sc–C–Sc 79 to 174°) and 3 Cr. Through its 3 C, Cr1 shares edges with 3 Sc, and corners with 9 Sc. Through its 3 C, Cr2 shares edges with 2 Sc, and corners with 8 Sc and 2 Cr (Cr–C–Cr 84°).", "In its magnetic order, a distortion shifts atoms by up to 0.03 Å, which is averaged out in the structure that is given."]}, "run_times": {"relaxation_and_ground_state": ["The learned potential PET-OMat, first guess at the structure, which DFT may not use (32 atoms): 11 s on 4 vCPUs (AMD EPYC).", "r²SCAN single point (32 atoms, 45 k-points, spin-polarised): 2.0 min on 4 vCPUs (Intel Xeon).", "r²SCAN single point, 18 runs: from 23 s (32 atoms, 144 k-points, light settings) to 17 min (64 atoms, 120 k-points, spin-polarised) on 16 vCPUs (Intel Xeon), summing to 61 min.", "r²SCAN relaxation, 5 runs (spin-polarised): from 2.0 min (32 atoms, 128 k-points, 10 steps) to 18 min (64 atoms, 42 k-points, 10 steps) on 16 vCPUs, summing to 28 min.", "r²SCAN single point (64 atoms, 80 k-points, spin-polarised, light settings): 40 min on 16 vCPUs (Intel Xeon).", "r²SCAN single point with band energies (32 atoms, 300 k-points, bands at 118 k-points, spin-polarised): 5.3 min on 16 vCPUs (Intel Xeon).", "Together these used 36 vCPU-hours."]}}